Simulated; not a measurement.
{"formula": "LuCrO3", "space_group": "Pnma", "property": "orbital make-up of the electronic states", "method": {"name": "r²SCAN+U (U = 1 eV on Cr), with Löwdin's projections of the states", "program": "our DFT code", "known_error": "In our tests on eleven compounds of Cr to Ni, VASP's U, which acts on other orbitals than our DFT code's, gave the d states 1 to 9 points more of the valence edge, in one made the lowest empty state another band's, and moved the d states' centre up by up to 0.4 eV and the anion's p down by up to 0.6 in the five where those were compared, while another choice of orbitals often changes a share by 10 to 60% of itself."}, "notes": ["Our DFT code projects the states on free atoms' orbitals, made orthogonal by Löwdin's method, and our own script averages over energy, so counts and shares are approximate.", "A shell's centre is the mean energy of the middle 80% of its filled states, over all its element's atoms, and its marks are the means around their 10% and 90% points. Its count includes its share of the bonds, so a formally empty shell has one too.", "What a shell has below the lowest energy that is counted, as in the 2s bands of N, O and F, is left out, so its count can be short.", "Energies are from the valence-band top, and states are counted down to −12 eV. A shell may have gaps between its marks, so its centre is a mean and needn't be a level. Weight in a distant band can pull a mark far out, and the centre too.", "The U lowers the filled states of the shell that it acts on and raises the empty ones, so these figures depend on its size.", "The shares of the highest filled and the lowest empty state are means over any states that are degenerate with them. Those within 0.3 eV can differ, since a flatter band nearby can outweigh that state.", "The rest of the states lies in shells that aren't named, such as most elements' outer s, or in no orbital, as between the atoms. Most metals' empty p shells aren't projected on, so their neighbours' counts and shares take in part of that weight.", "The d shell of Lu is wide enough to take in part of the neighbours' states, so its weight in the filled states can be too high.", "r²SCAN puts Lu's filled 4f levels too high, so their centre is too shallow.", "These states are calculated without spin–orbit coupling, which would split Lu 4f.", "The remaining notes are on the crystal's structure and ground state.", "In our tests on oxides, the gap in r²SCAN with a U missed measured ones by 0.5 eV on average, and was about as often too wide as too narrow.", "r²SCAN+U can choose the wrong magnetic order, or give one to a crystal that really has none."], "values": {"filled_shells": {"Lu 5d": {"electrons_per_atom": 1.2, "centre_eV": -3.9, "lower_mark_eV": -5.6, "upper_mark_eV": -1.6}, "Lu 4f": {"electrons_per_atom": 14.0, "centre_eV": -2.76, "lower_mark_eV": -3.2, "upper_mark_eV": -2.2}, "Cr 3d": {"electrons_per_atom": 4.1, "centre_eV": -2.28, "lower_mark_eV": -5.2, "upper_mark_eV": -0.2}, "O 2p": {"electrons_per_atom": 5.0, "centre_eV": -3.37, "lower_mark_eV": -5.3, "upper_mark_eV": -1.3}}, "shares_within_0.3_eV_of_the_valence_band_top_percent": {"Cr 3d": 56, "O 2p": 38, "Lu 5d": 2, "Lu 4f": 1, "the rest": 3}, "shares_within_0.3_eV_of_the_conduction_band_bottom_percent": {"Cr 3d": 81, "O 2p": 8, "Lu 5d": 2, "the rest": 8}, "shares_of_the_highest_filled_state_percent": {"Cr 3d": 54, "O 2p": 41, "Lu 5d": 2, "Lu 4f": 1, "the rest": 2}, "shares_of_the_lowest_empty_state_percent": {"Cr 3d": 82, "O 2p": 6, "Lu 5d": 5, "the rest": 8}}, "structure": {"cell": {"a": 5.502, "b": 7.485, "c": 5.167}, "sites": [["Lu", "4c", 0.0716, 0.25, 0.479], ["Cr", "4a", 0, 0, 0], ["O", "4c", 0.4566, 0.25, 0.6185], ["O", "8d", 0.1952, 0.5597, 0.6893]], "relaxed_in": "r²SCAN+U (U = 1 eV on Cr)", "starting_structure": "a calculated one from the Materials Project"}, "ground_state": {"method": "r²SCAN+U", "program": "our DFT code", "energy_above_hull_meV_per_atom": 0, "magnetic_order": "antiferromagnetic"}, "run_times": {"this_property": ["Our DFT code, r²SCAN+U single point with density of states (20 atoms, 100 k-points, 880-point k-mesh for the density of states, spin-polarised): 2.2 min on 16 vCPUs (AMD EPYC)."]}}